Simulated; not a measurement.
{"conductor": "Cu (fcc)", "space_group": "Fm-3m (225)", "shape": "a free-standing (100) film", "atoms_in_the_bare_cut's_repeat": "Cu10", "nominal_thickness_nm_at_r²SCAN's_lattice": 1.79, "series": ["The (100) films of Cu (fcc)", "Conductors' bare films of about 1.8 nm in thickness"], "about": "The ballistic conductance counts the channels that are open along the current, with the atoms at rest. It's the most that this perfect periodic structure could pass, with ideal contacts, and isn't a resistivity: a real line conducts far less once it's longer than a mean free path, and roughness can scatter its surface's states most.", "method": "Plane-wave PAW DFT in VASP, in r²SCAN, PBEsol and RPBE, at 450 eV, with the datasets Cu, about 15 Å of vacuum and no dipole correction. The structure is r²SCAN's, and in PBEsol and RPBE it's scaled evenly to that method's own bulk volume, without being relaxed again. The self-consistent run, which gives the work function, has a Gaussian smearing of 0.06 eV, and k-points that span 96 Å or more. In its fixed potential we took the bands and their slopes at 1267 k-points in r²SCAN, on a mesh that is 3 times as fine near the Fermi level. Our own script then continued each level linearly across its cell of that mesh, found the chemical potential at 300 K, and averaged the number of open channels over the electrons' energies. The bulk's values are calculated likewise, along the same direction. The nominal thickness is that of a layer that holds the conductor's atoms at the bulk's mean volume for an atom. The excess energy is at 0 K, over as much of the bulk crystal as its atoms make. 1 fΩ m² is 10⁻¹⁵ Ω m², and one quantum is 77.5 µS.", "structure_found_by": "It's a flat cut through the crystal. It keeps r²SCAN's bulk lattice along its plane, in the shortest repeat. PBEsol relaxed all its atoms, both as cut and from a shaken start with no symmetry. The shaken one ended no lower, to within 5 meV, so r²SCAN then relaxed the other. Longer repeats and other packings weren't searched, so it needn't be the lowest form, and a real film might reconstruct or break up. r²SCAN's relaxation has 0.1 eV of smearing, and k-points that span 40 Å or more. With those it also tried a start with parallel moments and one with mixed signs. No moment of 0.1 μB stayed that lowers the cell by 3 meV, so the final runs start with no spin.", "tests": "Our sums gave free electrons' exact conductance within 1% in one, two and three dimensions, but they can miscount at a node or a small gap, usually upwards, unless the mesh there is very fine. Several metals' bulk conductances are within about 1% of those that a second code, our DFT code, gave by another method, and CoSi's and CuAl2's within 3%. A finer mesh moved most tested bulks' by at most about 1%. In seven films, of Cu, Ru, Mo, NiAl, MoP, CoSi and NbAs, a cutoff of 600 eV, 5 Å more vacuum, denser k-points or a finer mesh for the bands moved r²SCAN's conductance by at most 1.1%, its excess energy by 0.4% and its work function by 0.03 eV (0.7%). ", "lab_check": "The conductance hasn't been checked against measurements. The work functions missed our check, on 24 clean faces of ten elements, in films of 1.5 nm or more, against Derry, Kern and Worth's recommended values (as arXiv:1902.07811 quotes them). On average r²SCAN's were 0.28 eV (5.9%) off, PBEsol's 0.20 eV (4.2%) and RPBE's 0.41 eV (8.7%), mostly too low, where our mark was 5%. Their changes between faces were 38 to 43% off, against a mark of 35%, though about 89% had the right sign.", "results": {"r²SCAN": {"ballistic_conductance_along": {"[011]": {"in_quanta_of_2e2_over_h_per_nm_of_width": 26.1, "per_area_of_the_cross_section_per_fOhm_m2": 1.13, "the_bulk's_per_fOhm_m2": 1.17, "over_the_bulk's": 0.964, "quanta_with_the_chemical_potential_shifted_by_eV": {"-0.2": 25.0, "-0.1": 25.5, "+0.1": 26.8, "+0.2": 27.6}, "conductivity_over_the_bulk's_if_all_states_had_one_lifetime": 0.889}, "[001]": {"in_quanta_of_2e2_over_h_per_nm_of_width": 23.9, "per_area_of_the_cross_section_per_fOhm_m2": 1.04, "the_bulk's_per_fOhm_m2": 1.11, "over_the_bulk's": 0.938, "quanta_with_the_chemical_potential_shifted_by_eV": {"-0.2": 22.6, "-0.1": 23.3, "+0.1": 24.6, "+0.2": 25.4}, "conductivity_over_the_bulk's_if_all_states_had_one_lifetime": 0.889}}, "density_of_states_at_the_chemical_potential_per_eV_and_atom_of_the_conductor": 0.289, "the_bulk's_density_of_states": 0.282, "work_function_eV": 4.53, "excess_energy_eV_per_atom": 0.136, "excess_energy_per_nominal_surface_J_m2": 1.71}, "PBEsol": {"lengths_scaled_by": 0.9966, "ballistic_conductance_along": {"[011]": {"in_quanta_of_2e2_over_h_per_nm_of_width": 26.3, "per_area_of_the_cross_section_per_fOhm_m2": 1.14, "the_bulk's_per_fOhm_m2": 1.18, "over_the_bulk's": 0.965, "quanta_with_the_chemical_potential_shifted_by_eV": {"-0.2": 25.2, "-0.1": 25.6, "+0.1": 26.9, "+0.2": 27.7}, "conductivity_over_the_bulk's_if_all_states_had_one_lifetime": 0.889}, "[001]": {"in_quanta_of_2e2_over_h_per_nm_of_width": 24.1, "per_area_of_the_cross_section_per_fOhm_m2": 1.05, "the_bulk's_per_fOhm_m2": 1.12, "over_the_bulk's": 0.938, "quanta_with_the_chemical_potential_shifted_by_eV": {"-0.2": 22.8, "-0.1": 23.4, "+0.1": 24.7, "+0.2": 25.6}, "conductivity_over_the_bulk's_if_all_states_had_one_lifetime": 0.889}}, "density_of_states_at_the_chemical_potential_per_eV_and_atom_of_the_conductor": 0.302, "the_bulk's_density_of_states": 0.295, "work_function_eV": 4.64, "excess_energy_eV_per_atom": 0.141, "excess_energy_per_nominal_surface_J_m2": 1.78}, "RPBE": {"lengths_scaled_by": 1.0272, "ballistic_conductance_along": {"[011]": {"in_quanta_of_2e2_over_h_per_nm_of_width": 25.4, "per_area_of_the_cross_section_per_fOhm_m2": 1.07, "the_bulk's_per_fOhm_m2": 1.12, "over_the_bulk's": 0.958, "quanta_with_the_chemical_potential_shifted_by_eV": {"-0.2": 24.6, "-0.1": 24.8, "+0.1": 26.3, "+0.2": 26.9}, "conductivity_over_the_bulk's_if_all_states_had_one_lifetime": 0.886}, "[001]": {"in_quanta_of_2e2_over_h_per_nm_of_width": 23.2, "per_area_of_the_cross_section_per_fOhm_m2": 0.979, "the_bulk's_per_fOhm_m2": 1.05, "over_the_bulk's": 0.932, "quanta_with_the_chemical_potential_shifted_by_eV": {"-0.2": 22.3, "-0.1": 22.6, "+0.1": 24.2, "+0.2": 25.0}, "conductivity_over_the_bulk's_if_all_states_had_one_lifetime": 0.886}}, "density_of_states_at_the_chemical_potential_per_eV_and_atom_of_the_conductor": 0.317, "the_bulk's_density_of_states": 0.309, "work_function_eV": 4.31, "excess_energy_eV_per_atom": 0.102, "excess_energy_per_nominal_surface_J_m2": 1.22}}, "agreement_on_the_conductance_per_area": {"[011]": {"range_across_methods_as_percent_of_their_mean": 6, "it_is": "below the bulk's in every method"}, "[001]": {"range_across_methods_as_percent_of_their_mean": 7, "it_is": "below the bulk's in every method"}}, "inside_the_film": {"about": "In r²SCAN. The shares of the conductance along [011] weigh each state by its projections on the atoms' spheres, which favour d orbitals.", "layers": 10, "spacings_of_the_top_layers_in_the_bulk_and_here_A": [[1.788, 1.745], [1.788, 1.8], [1.788, 1.797]], "percent_of_the_conductance_by_layer_from_the_top": [["Cu", 9.3], ["Cu", 9.8], ["Cu", 10.1], ["Cu", 10.5], ["Cu", 10.3], ["Cu", 10.3], ["Cu", 10.5], ["Cu", 10.1], ["Cu", 9.8], ["Cu", 9.3]]}, "structure_in_r²SCAN": {"repeat_A": [[2.5284, 0.0, 0.0], [0.0, 2.5284, 0.0]], "currents'_directions": {"[011]": [1.0, 0.0, 0.0], "[001]": [0.707, 0.707, 0.0]}, "atoms_A": [["Cu", 1.264, 1.264, 7.534], ["Cu", 0.0, 0.0, 9.279], ["Cu", 1.264, 1.264, 11.079], ["Cu", 0.0, 0.0, 12.875], ["Cu", 1.264, 1.264, 14.658], ["Cu", 0.0, 0.0, 16.442], ["Cu", 1.264, 1.264, 18.225], ["Cu", 0.0, 0.0, 20.021], ["Cu", 1.264, 1.264, 21.821], ["Cu", 0.0, 0.0, 23.566]]}, "run_times": ["r²SCAN relaxation of a bulk crystal, in VASP (1 atoms): 18 s on 16 vCPUs (AMD EPYC).", "r²SCAN bands of a bulk crystal, in VASP (1 atoms): 175 s on 16 vCPUs (AMD EPYC).", "PBEsol relaxation of a bulk crystal, in VASP, 2 runs (1 atoms): 5 to 10 s each on 16 vCPUs (AMD EPYC).", "PBEsol bands of a bulk crystal, in VASP (1 atoms): 83 s on 16 vCPUs (AMD EPYC).", "RPBE relaxation of a bulk crystal, in VASP, 2 runs (1 atoms): 6 to 14 s each on 16 vCPUs (AMD EPYC).", "RPBE bands of a bulk crystal, in VASP (1 atoms): 78 s on 16 vCPUs (AMD EPYC).", "PBEsol relaxation of a film, in VASP, 2 runs (10 atoms): 123 to 322 s each on 16 vCPUs (AMD EPYC).", "r²SCAN relaxation of a film, in VASP (10 atoms): 447 s on 16 vCPUs (AMD EPYC).", "r²SCAN single point of a film, in VASP, 2 runs (10 atoms): 364 to 394 s each on 16 vCPUs (AMD EPYC).", "r²SCAN bands of a film, in VASP (10 atoms): 3,825 s on 16 vCPUs (Intel Xeon).", "r²SCAN single point of a bulk crystal, in VASP (1 atoms): 98 s on 16 vCPUs (AMD EPYC).", "PBEsol bands of a film, in VASP (10 atoms): 1,687 s on 16 vCPUs (AMD EPYC).", "PBEsol single point of a bulk crystal, in VASP (1 atoms): 50 s on 16 vCPUs (AMD EPYC).", "RPBE bands of a film, in VASP (10 atoms): 1,299 s on 16 vCPUs (AMD EPYC).", "RPBE single point of a bulk crystal, in VASP (1 atoms): 128 s on 16 vCPUs (AMD EPYC)."]}